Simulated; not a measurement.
{"formula": "CdHfO3", "space_group": "Pnma", "property": "relaxed structure and formation energy", "method": {"name": "r²SCAN", "program": "dft", "known_error": "On oxides and halides in our tests, it missed measured formation enthalpies by 0.07 eV per atom and volumes by 1% on average. Its competing phases and elements may have used any of our builds. Put on one zero, their energies agreed within 0.13 meV per atom in nine of ten, but about one magnetic run in fifty ended in another state."}, "notes": ["A learned potential took the relaxation's first steps, and DFT finished it. No distortion of lower symmetry was looked for, except any that an order of spins or orbitals brings, so the crystal may be unstable against one.", "The values with spin–orbit coupling rest on a further run, with no atom moved. All the others leave it out.", "The hull is built from a list of measured and predicted phases of these elements, in the same method. Most of those were relaxed by a learned potential and then loosely by DFT, which in a few left the potential's cell as it was.", "In our tests the cohesive energies of 22 transition metals missed by 0.4 eV per atom on average, and a compound carries its elements' errors in proportion.", "A label such as O1 counts that element's sites, in the structure's order.", "The formation energy is relative to hcp Cd, hcp Hf and O₂ molecules.", "The relaxed crystal is itself among the listed phases, one from the Materials Project.", "The gap in r²SCAN is typically 20 to 30% too narrow, by our tests."], "structure": {"cell": {"a": 5.666, "b": 7.978, "c": 5.504}, "sites": [["Cd", "4c", 0.045, 0.25, 0.4901], ["Hf", "4a", 0, 0, 0], ["O", "4c", 0.4516, 0.25, 0.6097], ["O", "8d", 0.1934, 0.5585, 0.6897]], "relaxed_in": "r²SCAN", "before_relaxation": {"source": "a calculated one from the Materials Project", "space_group": "Pnma", "cell": {"a": 5.657, "b": 7.959, "c": 5.494}, "sites": [["Cd", "4c", 0.0453, 0.25, 0.4895], ["Hf", "4a", 0, 0, 0], ["O", "4c", 0.4546, 0.25, 0.608], ["O", "8d", 0.1954, 0.5574, 0.6917]]}}, "values": {"formation_energy_eV_per_atom": -2.765, "energy_above_hull_meV_per_atom": 18, "cohesive_energy_eV_per_atom": 5.96, "band_gap_eV": 3.1, "gap_is_direct": true, "least_direct_gap_eV": 3.1, "density_g_per_cm3": 9.05, "volume_Å3_per_atom": 12.44, "magnetic_order": "none", "formation_energy_with_spin_orbit_eV_per_atom": -2.762, "band_gap_with_spin_orbit_eV": 3.09, "least_direct_gap_with_spin_orbit_eV": 3.09, "dimensions_of_bonding": 3, "is_polar": false, "nearest_neighbours_Å": {"Hf–O": 2.08, "Cd–O": 2.27}, "neighbours": {"Cd": "8 O (4 at 2.27 to 2.40 and 4 at 2.70 to 2.82 Å) [2 more O at 3.34 to 3.43 Å]", "Hf": "6 O (4 at 2.08 and 2 at 2.10 Å) [HfO₆ octahedron]", "O1": "2 Hf at 2.10 Å and 2 Cd at 2.27 and 2.40 Å", "O2": "2 Hf at 2.08 Å and 3 Cd (1 at 2.27, 1 at 2.70 and 1 at 2.82 Å)"}, "shortest_distances_of_other_pairs_Å": {"Cd–Hf": 3.26, "Cd–Cd": 3.87, "Hf–Hf": 3.95}, "lowest_mixture_of_other_formulas": [{"formula": "HfO2", "space_group": "P2_1/c", "share_of_atoms": 0.6, "formation_energy_eV_per_atom": -3.802, "structure_is_from": "the Materials Project"}, {"formula": "CdO", "space_group": "Fm-3m", "share_of_atoms": 0.4, "formation_energy_eV_per_atom": -1.257, "structure_is_from": "the Materials Project"}], "energy_above_that_mixture_meV_per_atom": 18}, "notes_on_the_results": {"notes": ["Through its 8 O, Cd shares faces with 2 Hf, edges with 4 Cd and 4 Hf, and corners with 6 Cd and 2 Hf. Through its 6 O, Hf shares faces with 2 Cd, edges with 4 Cd, and corners with 2 Cd and 6 Hf (Hf–O–Hf 143°).", "Another structure of this formula, one built by analogy with a form of CdTiO₃, in space group R-3, lies 7 meV per atom above the crystal.", "No moments survive from a start with parallel spins.", "The band gap is direct, at Γ."]}, "run_times": {"relaxation_and_ground_state": ["r²SCAN single point (20 atoms, 36 k-points, spin-polarised): 7 s on 16 vCPUs (AMD EPYC).", "r²SCAN single point, 2 runs (20 atoms): 7 s (24 k-points) and 14 s (150 k-points) on 4 vCPUs.", "r²SCAN relaxation (20 atoms, 36 k-points, 5 steps): 55 s on 4 vCPUs (AMD EPYC 7R43).", "r²SCAN single point with band energies (20 atoms, 36 k-points, bands at 70 k-points): 37 s on 4 vCPUs (Intel Xeon Platinum 8488C).", "r²SCAN single point with band energies (20 atoms, 36 k-points, bands at 14 k-points): 6 s on 16 vCPUs (AMD EPYC).", "r²SCAN+SOC single point with band energies (20 atoms, 24 k-points, bands at 12 k-points): 90 s on 4 vCPUs (Intel Xeon Platinum 8259CL).", "Together these used 17 vCPU-minutes."]}}